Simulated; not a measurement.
{"formula": "Ag2Mo2O7", "space_group": "P-1", "property": "the electronic and static permittivities, Born charges and optical vibrations at Γ", "method": {"name": "the dielectric response, starting from the crystal as relaxed in B3LYP", "program": "our DFT code", "run_in": "B3LYP", "as_run": ["Our DFT code calculated the response to a field and the vibrations at Γ by perturbation theory in B3LYP, for the relaxed crystal. The force constants come from a coarser k-mesh than usual, and are corrected by the change that r²SCAN shows between the two."], "by_quantity": ["birefringence: B3LYP, of the electrons alone, at long wavelengths; in size", "refractive index: B3LYP, of the electrons alone, at long wavelengths"], "in_general": "Perturbation theory gives the electronic permittivity and, except in most magnets, the Born charges. Where it can't take the ground state's functional, another stands in. Harmonic vibrations give the ions' part. Against measurements, r²SCAN's electronic permittivity was typically 5% off (HSE06's 2%), at worst 31% high or 66% low, and the top frequency 3%. Across 120 crystals, r²SCAN's static permittivity was typically 4% off below 20, and 21% above. Our DFT code gives the electrons' response and force constants. A repeat uses VASP. Our own scripts take slopes where runs give only forces or Berry phases, impose symmetry and sum rules, find the modes, and apply Gonze and Lee's formulas."}, "notes": ["Our DFT code calculated the response to a field and the vibrations at Γ by perturbation theory in B3LYP, for the relaxed crystal. The force constants come from a coarser k-mesh than usual, and are corrected by the change that r²SCAN shows between the two."], "structure": {"cell": {"a": 6.104, "b": 8.139, "c": 7.761, "alpha": 115.52, "beta": 91.1, "gamma": 100.96}, "sites": [["Ag", "2i", 0.3335, 0.2475, 0.2332], ["Ag", "2i", 0.1435, 0.7518, 0.5312], ["Mo", "2i", 0.165, 0.6895, -0.0038], ["Mo", "2i", 0.3756, 0.3018, 0.7592], ["O", "2i", 0.1058, 0.3791, 0.9075], ["O", "2i", 0.056, 0.6577, 0.7727], ["O", "2i", 0.2812, 0.0743, 0.7192], ["O", "2i", 0.276, 0.31, 0.5519], ["O", "2i", 0.3278, 0.6803, 0.2617], ["O", "2i", 0.2358, 0.9271, 0.1243], ["O", "2i", 0.5507, 0.3809, 0.0697]], "relaxed_in": "B3LYP", "starting_structure": "a measured one from the Crystallography Open Database"}, "values": {"electronic_permittivity": 4.07, "static_permittivity": 13.2, "refractive_index": 2.018, "birefringence": 0.145, "lowest_optical_vibration_at_Γ_in_cm⁻¹": 30, "highest_vibration_at_Γ_without_the_longitudinal_shift_in_cm⁻¹": 971, "highest_vibration_at_Γ_with_the_longitudinal_shift_in_cm⁻¹": 995}, "notes_on_the_results": {"notes": ["Electronic permittivity ε∞, with the ions held: principal values of 3.77, 4.10 and 4.35, with a mean of 4.07. Well below the gap and above the vibrations, the mean gives a refractive index of 2.018, and the birefringence is 0.145.", "Born charges in e, as means over directions, with their range over an element's sites: Ag +1.42 to +1.44, Mo +5.27 to +5.46, O −2.65 to −1.40.", "Static permittivity, with the ions free and the cell held: principal values of 9.04, 9.55 and 21.0, with a mean of 13.2. Of the 9.11 that the ions add to the mean, 2.10 comes from the vibration at 48 cm⁻¹ (kinetic energy 81% Ag and 10% Mo), 0.77 from that at 78 cm⁻¹ (65% Ag, 19% Mo and 16% O) and 0.75 from that at 59 cm⁻¹ (70% Ag, 19% Mo and 11% O). The polar vibrations' mean frequency, weighted by what each adds and taken over inverse squares, is 80 cm⁻¹.", "Optical vibrations at Γ, without the longitudinal shift, run from 30 to 971 cm⁻¹, and number 63. The lowest one's kinetic energy is 43% Ag, 30% Mo and 27% O, and the highest one's 89% O and 11% Mo. With the field that a long polar wave brings, the highest frequency in any direction is 995 cm⁻¹."]}, "run_times": {"this_calculation": ["Our DFT code, B3LYP DFPT Γ-point phonons with their ground state (22 atoms, 12 k-points): 58 min on 16 vCPUs (AMD EPYC).", "Our DFT code, r²SCAN DFPT Γ-point phonons with their ground state, 2 runs (22 atoms): 24 s (12 k-points) and 51 s (48 k-points) on 16 vCPUs (AMD EPYC).", "Our DFT code, B3LYP single point (22 atoms, 18 k-points): 26 s on 16 vCPUs (AMD EPYC).", "Our DFT code, B3LYP DFPT permittivity and Born charges with their ground state (22 atoms, 18 k-points): 5.3 min on 32 vCPUs (Intel Xeon).", "Together these used 19 vCPU-hours."]}}